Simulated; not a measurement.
{"material": "amorphous HfO₂", "defect": "Cu in place of Hf", "method": "These results are calculated by density functional theory, in the hybrid HSE06 unless a key names another functional. The film is modelled by 6 periodic cells, with no surface, which were chosen from 12 for a low energy and a wide gap. First the learned potential PET-MAD-S 1.6 quenched them from the melt at about 70 K/ps, with springs to keep hot anions from pairing. r²SCAN then aged each by keeping whichever of over 100 local disturbances lowered it, and r²SCAN+rVV10 relaxed it to zero stress. Plain r²SCAN then relaxed its atoms once more. Each site is a random Hf atom of a cell. The film only relaxes about the defect, and isn't melted or annealed with it, so an impurity that was there during growth may be bonded otherwise. Our plane-wave PAW DFT code relaxed each charge at fixed volume and spin, first in r²SCAN (500 eV) from distorted starts and from the neighbouring charges' structures, and then in HSE06 (450 eV) from the best of those, and at some sites also from the bond that two holes make in the cell with nothing added, at Γ. Spin–orbit coupling and zero-point motion are left out. Charged cells have Kumagai and Oba's correction, and vertical levels that of Gake et al., both in our own code, with the film's dielectric constants from perturbation theory in r²SCAN, at Γ in one to three of its cells. A carrier that is trapped away from the defect gets a point charge of its own, even in a neutral cell. Where such a neutral has one pair and no spin, the defect's point charge is shifted by the dipole of the ions' moves. With a distant carrier the correction is rough, and can be off by more than the error stated below.", "known_error": "In our tests, mostly on vacancies, H and main-group guests in oxides and nitrides, a site's thermodynamic level in HSE06 moved by 0.05 eV in VASP at the same structures (root mean square), by 0.2 in a cell four times as large, and by 0.2 with 60% more starts, which moved a mean of six sites by 0.1. Most hardly moved, and a few by 1 eV or more. Those starts moved HSE06's vertical levels by 0.4 eV, and formation energies in both HSE06 and r²SCAN by 0.2, apart from two sites in Si₃N₄. Where we compared them, HSE06's gaps of such cells lay from about 1.5 eV under measured ones (SiO₂ and AlN) to about 1 over (Nb₂O₅), so whether a level near an edge is in a real film's gap isn't settled.", "check_against_measurements": "In HSE06, eleven vertical levels in amorphous oxides were 0.9 eV from measured absorption, photoemission and detrapping energies (root mean square), which misses our bar of 0.6, though an absorption also has the attraction that these leave out. The error in a change was 1.2 eV, against 2.1 for predicting none. HSE06's thermodynamic levels in two silicate glasses failed against redox potentials in melts: under 80% of pairs were in order, and changes were worse than predicting none. A melt compensates each charge and these cells don't, and the errors follow the defect's charge, by about 1 eV for each unit.", "definitions": "A level is the Fermi level at which two relaxed charges are equal in energy, whatever barrier lies between them. A vertical level keeps the atoms of its first charge, and has no attraction between electron and hole. Each method's edges are its own highest filled and lowest empty levels of the same cell with nothing added. They can be tail states, and they and the film's own traps can lie on the miscoordinated atoms that a fast quench leaves. U is the level at which a charge gains an electron less that at which it loses one. It is given only at sites where every carrier is on or beside the defect, and the spin on the Cu changes in both steps with no bond between anions made or broken, so its mean needn't be the difference of the mean levels. A carrier counts as spread if under about half of it lies in a sphere of 15 atoms' volume. So small a cell can't hold a shallow, hydrogen-like state. A state with no unpaired electron is spin-restricted. Some vertical levels' final states were also tried with two unpaired electrons, of parallel or opposed spins, and the lowest that is on or beside the defect counts. Each method has its own state of each charge, which is the lowest that it found before any correction, except that one with a spread carrier has to be 0.7 eV lower to count, and one with a carrier trapped elsewhere 0.5 eV. Charges that weren't tried can be lower, as the film itself can trap further carriers. A bond is any contact within 0.45 Å of the covalent radii's sum that no third atom bridges at over 80°. But two cations, or two anions, that have two N or O neighbours in common count as bonded only if they share a filled orbital near the gap. Formation energies have the Fermi level at the method's own valence edge, and exchange atoms with fcc Cu and hcp Hf. They leave out what the glass itself gained, where undoing the defect shows a gain. If the Cu held all the change, its formal valence would be the charge plus 4.", "charges_tried": ["0", "−1", "−2", "−3"], "sites": 6, "levels": [{"charges": "0/−1", "above_valence_edge_in_hse06_ev": null, "below_conduction_edge_in_hse06_ev": null, "above_valence_edge_by_site_in_hse06_ev": [null, 1.6, 1.82, 2.54, 1.81, null], "above_valence_edge_where_all_carriers_are_on_or_beside_the_defect_in_hse06_ev": null, "above_valence_edge_in_r2scan_ev": null, "notes_on_hse06": ["At 2 of the 6 sites there is no value, as at charge 0 two holes may do better in the bond that they make in the cell with nothing added, which the search didn't settle.", "At 1 of the 6 sites a carrier lies mainly on the film's atoms beyond the defect's first neighbours at charge 0, in a trap that the film has anyway or that the defect made."]}, {"charges": "−1/−2", "above_valence_edge_in_hse06_ev": {"mean": 1.5, "standard_deviation": 0.32, "sites": 6}, "below_conduction_edge_in_hse06_ev": {"mean": 4.12, "standard_deviation": 0.33, "sites": 6}, "above_valence_edge_by_site_in_hse06_ev": [1.47, 1.47, 1.18, 1.15, 1.86, 1.88], "above_valence_edge_in_r2scan_ev": {"mean": 1.25, "standard_deviation": 0.28, "sites": 6}}, {"charges": "−2/−3", "above_valence_edge_in_hse06_ev": {"mean": 3.65, "standard_deviation": 0.44, "sites": 6}, "below_conduction_edge_in_hse06_ev": {"mean": 1.97, "standard_deviation": 0.39, "sites": 6}, "above_valence_edge_by_site_in_hse06_ev": [4.01, 3.18, 3.54, 3.15, 3.85, 4.2], "above_valence_edge_in_r2scan_ev": {"mean": 2.77, "standard_deviation": 0.38, "sites": 6}}, {"charges": "0/−2", "above_valence_edge_in_hse06_ev": null, "below_conduction_edge_in_hse06_ev": null, "above_valence_edge_by_site_in_hse06_ev": [null, 1.53, 1.5, 1.85, 1.83, null], "above_valence_edge_where_all_carriers_are_on_or_beside_the_defect_in_hse06_ev": null, "above_valence_edge_in_r2scan_ev": null, "notes_on_hse06": ["At 2 of the 6 sites there is no value, as at charge 0 two holes may do better in the bond that they make in the cell with nothing added, which the search didn't settle.", "At 1 of the 6 sites a carrier lies mainly on the film's atoms beyond the defect's first neighbours at charge 0, in a trap that the film has anyway or that the defect made."]}], "vertical_levels": [{"from_charge": "0", "to_charge": "−1", "above_valence_edge_in_hse06_ev": null, "below_conduction_edge_in_hse06_ev": null, "above_valence_edge_by_site_in_hse06_ev": [null, 4.29, 4.54, null, 4.7, null], "notes_on_hse06": ["At 3 of the 6 sites there is no value, as a carrier lay away from the defect, the orbital nearest the gap wasn't the defect's, the changed state wasn't found on it, a calculation failed, or a relaxed state is in doubt. Any mean leaves such sites out."]}, {"from_charge": "−1", "to_charge": "0", "above_valence_edge_in_hse06_ev": {"mean": 0.28, "sites": 1}, "below_conduction_edge_in_hse06_ev": {"mean": 5.44, "sites": 1}, "above_valence_edge_by_site_in_hse06_ev": [null, null, null, null, 0.28, null], "notes_on_hse06": ["At 5 of the 6 sites there is no value, as a carrier lay away from the defect, the orbital nearest the gap wasn't the defect's, the changed state wasn't found on it, a calculation failed, or a relaxed state is in doubt. Any mean leaves such sites out."]}, {"from_charge": "−1", "to_charge": "−2", "above_valence_edge_in_hse06_ev": {"mean": 2.75, "standard_deviation": 0.37, "sites": 6}, "below_conduction_edge_in_hse06_ev": {"mean": 2.87, "standard_deviation": 0.39, "sites": 6}, "above_valence_edge_by_site_in_hse06_ev": [2.72, 2.8, 2.26, 2.41, 3.24, 3.05]}, {"from_charge": "−2", "to_charge": "−1", "above_valence_edge_in_hse06_ev": {"mean": 0.52, "standard_deviation": 0.31, "sites": 4}, "below_conduction_edge_in_hse06_ev": {"mean": 5.11, "standard_deviation": 0.27, "sites": 4}, "above_valence_edge_by_site_in_hse06_ev": [0.39, null, null, 0.14, 0.73, 0.8], "notes_on_hse06": ["At 2 of the 6 sites there is no value, as a carrier lay away from the defect, the orbital nearest the gap wasn't the defect's, the changed state wasn't found on it, or a calculation failed. Any mean leaves such sites out."]}, {"from_charge": "−2", "to_charge": "−3", "above_valence_edge_in_hse06_ev": {"mean": 5.05, "standard_deviation": 0.54, "sites": 6}, "below_conduction_edge_in_hse06_ev": {"mean": 0.57, "standard_deviation": 0.5, "sites": 6}, "above_valence_edge_by_site_in_hse06_ev": [5.26, 4.32, 4.6, 4.88, 5.63, 5.62], "notes_on_hse06": ["At 1 of the 6 sites it lies within the conduction band."]}, {"from_charge": "−3", "to_charge": "−2", "above_valence_edge_in_hse06_ev": {"mean": 1.98, "standard_deviation": 0.31, "sites": 6}, "below_conduction_edge_in_hse06_ev": {"mean": 3.64, "standard_deviation": 0.27, "sites": 6}, "above_valence_edge_by_site_in_hse06_ev": [2.0, 2.07, 2.39, 1.53, 2.18, 1.71]}], "u_by_charge_in_hse06_ev": {"−2": {"mean": 2.15, "standard_deviation": 0.31, "sites": 6}}, "states_in_hse06": [{"charge": "0", "sites_by_where_its_carriers_lie": null, "sites_where_it_is_the_lowest_of_the_charges_tried_somewhere_in_the_gap": 4, "sites_where_the_lowest_charge_is_unknown_as_one_has_no_energy": 2, "sites_by_unpaired_electrons": null, "sites_by_element_with_most_spin": null, "sites_with_a_new_bond_between_anions": null, "spin_on_the_added_Cu_where_the_state_has_unpaired_electrons": null, "bonds_of_the_added_Cu": null, "formation_energy_in_r2scan_ev": null}, {"charge": "−1", "sites_by_where_its_carriers_lie": {"on or beside the defect": 6}, "sites_where_it_is_the_lowest_of_the_charges_tried_somewhere_in_the_gap": 1, "sites_where_the_lowest_charge_is_unknown_as_one_has_no_energy": 2, "sites_by_unpaired_electrons": {"0": 4, "2": 2}, "sites_by_element_with_most_spin": {"Cu": 2}, "spin_on_the_added_Cu_where_the_state_has_unpaired_electrons": {"mean": 1.05, "standard_deviation": 0.06, "sites": 2}, "bonds_of_the_added_Cu": {"O": {"mean_number": 4.5, "mean_length_angstrom": 1.9}}, "formation_energy_in_r2scan_ev": {"mean": 11.49, "standard_deviation": 0.58, "sites": 6}}, {"charge": "−2", "sites_by_where_its_carriers_lie": {"on or beside the defect": 6}, "sites_where_it_is_the_lowest_of_the_charges_tried_somewhere_in_the_gap": 4, "sites_where_the_lowest_charge_is_unknown_as_one_has_no_energy": 2, "sites_by_unpaired_electrons": {"1": 6}, "sites_by_element_with_most_spin": {"Cu": 6}, "spin_on_the_added_Cu_where_the_state_has_unpaired_electrons": {"mean": 0.73, "standard_deviation": 0.03, "sites": 6}, "bonds_of_the_added_Cu": {"O": {"mean_number": 4.3, "mean_length_angstrom": 2.01}}, "formation_energy_in_r2scan_ev": {"mean": 12.74, "standard_deviation": 0.53, "sites": 6}}, {"charge": "−3", "sites_by_where_its_carriers_lie": {"on or beside the defect": 6}, "sites_where_it_is_the_lowest_of_the_charges_tried_somewhere_in_the_gap": 4, "sites_where_the_lowest_charge_is_unknown_as_one_has_no_energy": 2, "sites_by_unpaired_electrons": {"0": 6}, "bonds_of_the_added_Cu": {"O": {"mean_number": 2.7, "mean_length_angstrom": 1.99}}, "formation_energy_in_r2scan_ev": {"mean": 15.51, "standard_deviation": 0.72, "sites": 6}}], "film": {"cells": 6, "atoms_in_a_cell": {"Hf": 36, "O": 72}, "atoms_of_all_its_cells_by_number_of_bonds_in_r2scan": {"Hf": {"5": 4, "6": 77, "7": 113, "8": 20, "9": 2}, "O": {"2": 9, "3": 265, "4": 152, "5": 6}}, "density_in_r2scan_rvv10_g_per_cm3": 9.64, "static_dielectric_constant_in_r2scan": 19.14, "electronic_dielectric_constant_in_r2scan": 4.52, "gap_in_hse06_ev": 5.62, "gap_in_r2scan_ev": 4.49, "cells_found_to_trap_one_hole_stably_with_nothing_added_in_hse06": "6 of 6", "level_of_that_hole_above_valence_edge_in_hse06_ev": {"mean": 1.0, "standard_deviation": 0.14, "sites": 6}, "cells_found_to_trap_one_electron_stably_with_nothing_added_in_hse06": "5 of 5", "level_of_that_electron_above_valence_edge_in_hse06_ev": {"mean": 5.04, "standard_deviation": 0.13, "sites": 5}}, "run_times": ["a batch of r²SCAN relaxations in our DFT code, 164 runs (108 atoms): 16 to 1,044 s each on 16 vCPUs (AMD EPYC, Intel Xeon).", "a batch of HSE06 relaxations in our DFT code, 39 runs (108 atoms): 60 to 2,990 s each on 16 vCPUs (AMD EPYC).", "a batch of HSE06 single points in our DFT code, 6 runs (108 atoms): 331 to 656 s each on 16 vCPUs (AMD EPYC).", "a further HSE06 single point in our DFT code, 4 runs (108 atoms): 216 to 508 s each on 8 vCPUs (Intel Xeon).", "a further r²SCAN relaxation in our DFT code, 3 runs (108 atoms): 80 to 294 s each on 8 vCPUs (Intel Xeon).", "a further HSE06 relaxation in our DFT code, 3 runs (108 atoms): 185 to 640 s each on 8 vCPUs (Intel Xeon).", "a further HSE06 relaxation in our DFT code, 3 runs (108 atoms): 143 to 309 s each on 16 vCPUs (Intel Xeon).", "a further r²SCAN relaxation in our DFT code, 3 runs (108 atoms): 53 to 227 s each on 16 vCPUs (Intel Xeon).", "a further HSE06 single point in our DFT code (108 atoms): 231 s on 16 vCPUs (Intel Xeon)."]}